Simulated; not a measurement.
{"formula": "Sc3TeCl7", "space_group": "P3m1", "property": "spin–orbit splittings at the band edges", "method": {"name": "r²SCAN with spin–orbit coupling", "program": "dft", "known_error": "In our tests on 11 semiconductors with no atom heavier than tellurium, r²SCAN's split-off energies were typically 5% under the measured ones (in Carrier and Wei, arXiv:cond-mat/0403409), while its gaps are usually too narrow, and its spin splittings have had only one test against measurement (Sakano et al., arXiv:1205.3005)."}, "notes": ["The bands, and so the gap, were made self-consistent with spin–orbit coupling, with no atom moved.", "The remaining notes are on the crystal's structure and ground state.", "The gap of a halide in r²SCAN+rVV10 is typically 25 to 35% too narrow, by our tests.", "With spin–orbit coupling a gap in r²SCAN+rVV10 is usually too narrow, so it needn't be nearer the real one than the gap without."], "caution": "Some of these results are doubtful; see the notes after them.", "structure": {"cell": {"a": 7.48, "c": 6.266}, "sites": [["Sc", "3d", 0.1641, 0.8359, 0], ["Te", "1a", 0, 0, 0.2919], ["Cl", "1b", "1/3", "2/3", 0.7613], ["Cl", "3d", 0.4903, 0.5097, 0.2095], ["Cl", "3d", 0.8406, 0.1594, 0.7814]], "relaxed_in": "r²SCAN+rVV10", "starting_structure": "a calculated one from the Alexandria database"}, "values": {"r²SCAN_gap_without_the_coupling_eV": 2.46, "r²SCAN_gap_with_the_coupling_eV": 2.29, "valence_top_at": "A", "conduction_bottom_at": "Γ", "valence_spin_splitting_meV": 0, "valence_spin_splitting_coefficient_α_eV_Å": "under 0.05", "conduction_spin_splitting_meV": 0}, "ground_state": {"method": "r²SCAN+rVV10", "program": "dft", "energy_above_hull_meV_per_atom": 39, "magnetic_order": "none"}, "notes_on_the_results": {"notes": ["Without the coupling, the valence edge at A has three levels within 328 meV. With it, the second pair of levels there lies 180 meV lower than the first, and the third 700 meV lower. The closest fit to one threefold level has a split-off energy of 535 meV. That doesn't count as a value, since levels so far apart may be unrelated, and fit by chance.", "Without the coupling, the conduction edge at Γ has three levels within 137 meV. With it, the second pair of levels there lies 2.1 meV higher than the first, and the third 139 meV higher. The closest fit to one threefold level has a split-off energy of 3.1 meV. That doesn't count as a value, since unrelated levels can fit so small an energy by chance.", "Spins at the valence edge: the band's two branches lie within 1 meV of each other. Near A they have no splitting that is linear in k, or one with a coefficient under 0.05 eV Å. The fit gives about 0.005, which is too small to be resolved here.", "Spins at the conduction edge: the band's two branches lie within 1 meV of each other. At Γ the level is fourfold, or nearly, so no one linear coefficient describes it."]}, "run_times": {"this_property": ["r²SCAN single point, 2 runs (11 atoms): 12 s (36 k-points) and 23 s (150 k-points) on 4 vCPUs (Intel Xeon).", "r²SCAN single point with band energies, 3 runs (11 atoms, 36 k-points): from 17 s (bands at 7 k-points) to 28 s (bands at 39 k-points) on 4 vCPUs (Intel Xeon), summing to 66 s.", "r²SCAN+SOC single point with band energies (11 atoms, 36 k-points, with a search for the band edges over many further k-points): 57 s on 16 vCPUs (Intel Xeon).", "Together these used 22 vCPU-minutes."]}}